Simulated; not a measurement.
{"formula": "BeSiP2", "space_group": "I-42d", "property": "point defect", "of": {"defect": "As on Si's site"}, "method": {"name": "HSE06 supercell at one k-point, with the atoms held where r²SCAN left them after a search in PBEsol, and corrected for its size", "program": "VASP 6.6.1, with our DFT code for the band gap and the permittivities, and pydefect 0.10.1 for the correction"}, "notes": ["Charges from +1 to −1 were calculated, in a supercell of 48 atoms whose images lie 9.6 Å apart. There, at one mean-value k-point, away from Γ, VASP relaxed ten defect structures with PBEsol, and then, with r²SCAN, the best at each charge that the defect held. A relaxation stops, often at its first step in the second functional, once it is predicted to gain under 4 meV more in the first or 8 meV in the second, and that gain is counted. One that runs out of steps may have up to 50 meV left. The size correction (after Kumagai and Oba) uses a static permittivity of 9.7 to 10.1 by axis.", "Only the nearest neighbours are listed, so longer bonds may be left out.", "The remaining notes are on the crystal's structure and ground state.", "The gap in r²SCAN is typically 20 to 30% too narrow, by our tests."], "structure": {"cell": {"a": 5.117, "c": 10.201}, "sites": [["Be", "4a", 0, 0, 0], ["Si", "4b", 0, 0, 0.5], ["P", "8d", 0.2367, 0.25, 0.125]], "relaxed_in": "r²SCAN", "starting_structure": "a calculated one from the Alexandria database"}, "values": {"host_band_gap_eV": 1.87, "stable_charges": [1, 0], "transition_levels": [{"charges": "+1/0", "above_valence_band_eV": 1.58, "below_conduction_band_eV": 0.29}]}, "ground_state": {"method": "r²SCAN", "program": "our DFT code", "energy_above_hull_meV_per_atom": 0, "magnetic_order": "none"}, "notes_on_the_results": {"notes": ["VASP then ran HSE06 on three of the defect's structures and on the perfect cell, with the atoms held. Those are the states that were stable in r²SCAN or might become so, and the hybrid hasn't tested any other charge. The valence-band top is the perfect cell's highest level, moved by r²SCAN's step from its k-point to the true top, and the gap of 1.9 eV is HSE06's by our DFT code.", "As the Fermi level rises through the gap, the defect's charge goes from +1 to 0. (+1/0) lies 1.58 eV above the valence-band top and 0.29 eV below the conduction-band bottom. No negative state was found to be stable in the gap (though the crossing (0/−1) lies only 0.12 eV inside the conduction band).", "Counting from the valence-band top, the study from r²SCAN's energies, in the same gap, has (+1/0) at 1.50 eV.", "At a charge of +1, it has 4 P at 2.32 Å, where Si had 4 P at 2.25 Å. At a charge of 0, with one unpaired electron and 77% of the atoms' spin on one As and four P, it has 4 P at 2.38 Å, where Si had 4 P at 2.25 Å."], "on_the_method": {"known_error": "Twenty donors' levels were 0.13 eV from measured ones on average, but the eight deeper than 0.1 eV were 0.3 off and the worst 1.2."}}, "run_times": {"this_property": ["Our DFT code, r²SCAN single point (8 atoms, 75 k-points): 4 s on 4 vCPUs (Intel Xeon 6975P-C).", "Our DFT code, HSE06 single point with band energies (8 atoms, 147 k-points, bands at 2 k-points): 4.2 min on 16 vCPUs (Intel Xeon).", "Our DFT code, r²SCAN single point with band energies (8 atoms, 147 k-points, bands at 4 k-points): 6 s on 4 vCPUs (Intel Xeon).", "Our DFT code, r²SCAN DFPT Γ-point phonons, permittivity and Born charges with their ground state (8 atoms, 200 k-points, 600-point k-mesh for the density and further k-points of its own for the field's response): 17 s on 16 vCPUs (AMD EPYC).", "pydefect, finite-size charge corrections, 16 runs: 2 to 3 s each on 4 vCPUs (AMD EPYC), summing to 39 s.", "Its runs, timed or not, include those on the perfect crystal, and the semilocal search for the defect's structures."]}}